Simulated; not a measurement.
{"formula": "Ti5CrRu6", "space_group": "Immm", "property": "orbital make-up of the electronic states", "method": {"name": "r²SCAN, with Löwdin's projections of the states", "program": "our DFT code", "known_error": "In our tests on 61 crystals, our DFT code and VASP agreed within 0.05 eV on a centre and 1 point on a share nine times in ten, but another choice of orbitals often changes a share by 10 to 60% of itself, and typically moves a centre by 0.1 eV, or by 0.3 for an early metal's d and 0.7 for a metal's p."}, "notes": ["Our DFT code projects the states on free atoms' orbitals, made orthogonal by Löwdin's method, and our own script averages over energy, so counts and shares are approximate.", "A shell's centre is the mean energy of the middle 80% of its filled states, over all its element's atoms, and its marks are the means around their 10% and 90% points. Its count includes its share of the bonds, so a formally empty shell has one too.", "Energies are from the Fermi level, and states are counted down to −12 eV, or −17 for Ti 3d and Cr 3d. A shell may have gaps between its marks, so its centre is a mean and needn't be a level. Weight in a distant band can pull a mark far out, and the centre too.", "Densities of states are of both spins, and are converged to about 5%, except beside narrow peaks and in dips. Those at the Fermi level are averaged over about 0.1 eV, so beside a steep edge they take in its tail.", "The rest of the states lies in shells that aren't named, such as most elements' outer s, or in no orbital, as between the atoms. Most metals' empty p shells aren't projected on, so their neighbours' counts and shares take in part of that weight.", "The remaining notes are on the crystal's structure and ground state.", "r²SCAN puts the magnetic metals Cr, Fe and Co too low in energy beside many of their compounds, so one that has been made can seem unstable, most of all where that element is among its competing phases.", "r²SCAN can give a metal moments that are too large, or that the real one lacks, and can choose the wrong order."], "structure": {"cell": {"a": 4.316, "b": 6.122, "c": 12.947}, "sites": [["Ti", "2a", 0, 0, 0], ["Ti", "4i", 0, 0, 0.3391], ["Ti", "4j", 0.5, 0, 0.1686], ["Cr", "2d", 0.5, 0, 0.5], ["Ru", "4h", 0, 0.2545, 0.5], ["Ru", "8l", 0, 0.2486, 0.1669]], "relaxed_in": "r²SCAN", "starting_structure": "a calculated one from the Alexandria database"}, "values": {"filled_shells": {"Ti 3d": {"electrons_per_atom": 2.7, "centre_eV": -2.76, "lower_mark_eV": -4.6, "upper_mark_eV": -1.0}, "Cr 3d": {"electrons_per_atom": 4.9, "centre_eV": -2.38, "lower_mark_eV": -4.4, "upper_mark_eV": -0.5}, "Ru 4d": {"electrons_per_atom": 7.4, "centre_eV": -3.0, "lower_mark_eV": -4.6, "upper_mark_eV": -1.4}}, "states_at_the_fermi_level_per_eV_per_atom": 0.35, "mean_states_per_eV_per_atom_in_ranges_from_the_fermi_level": {"−1.5 to 0 eV": 0.63, "−0.3 to 0 eV": 0.29, "0 to 0.3 eV": 0.5, "0 to 1.5 eV": 1.15}, "shares_at_the_fermi_level_percent": {"Ti 3d": 31, "Ru 4d": 30, "Cr 3d": 23, "the rest": 16}, "states_at_the_fermi_level_per_eV_per_atom_of_its_element": {"Ti 3d": 0.26, "Cr 3d": 0.98, "Ru 4d": 0.21}}, "ground_state": {"method": "r²SCAN", "program": "our DFT code", "energy_above_hull_meV_per_atom": 26, "magnetic_order": "ferromagnetic"}, "notes_on_the_results": {"notes": ["Within 1.5 eV of the Fermi level the density of states, per eV and atom and averaged over about 0.1 eV, is highest (2.33) at +1.20 eV. Within 1.5 eV of the Fermi level it is lowest (0.28) at −0.20 eV."]}, "run_times": {"this_property": ["Our DFT code, r²SCAN single point with density of states (12 atoms, 9×9×9 k-mesh, 16×16×16 k-mesh for the density of states, spin-polarised): 2.0 min on 16 vCPUs (AMD EPYC)."]}}